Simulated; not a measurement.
{"formula": "SrCa4P8", "space_group": "C2/m", "property": "elastic stiffness", "method": {"name": "r²SCAN, from the stresses under strains of about 1% with the atoms relaxed, at 0 K", "program": "dft", "known_error": "In our tests of r²SCAN on semiconductors and insulators without moments, the bulk modulus was typically 6% from the measured one (167 crystals), and the shear modulus 4%, mostly too high (57)."}, "notes": ["The constants are the independent ones, in Voigt's notation, with x along a and y in the plane of a and b.", "The first three moduli are a polycrystal's, as Hill's means of Reuss's and Voigt's bounds, and they give the sound speeds and the Debye temperature. The hydrostatic bulk modulus is a single crystal's, in the limit of zero pressure. The minimum conductivity is Cahill's estimate of what vibrations alone would carry in the same solid fully disordered, at high temperature, and isn't the crystal's.", "An elastically stable crystal can still have unstable vibrations.", "The remaining notes are on the crystal's structure and ground state.", "The gap in r²SCAN is typically 20 to 30% too narrow, by our tests."], "values": {"bulk_modulus_GPa": 54.4, "shear_modulus_GPa": 39.7, "young_modulus_GPa": 95.8, "poisson_ratio": 0.21, "elastically_stable": true, "elastic_constants_GPa": {"C11": 112, "C12": 26.4, "C13": 30.0, "C22": 109, "C23": 24.7, "C33": 107, "C44": 36.1, "C55": 46.2, "C66": 38.7, "C15": -9.1, "C25": 9.7, "C35": -1.5, "C46": 8.8}, "density_g_per_cm3": 2.74, "hydrostatic_bulk_modulus_GPa": 54.4, "bulk_modulus_bounds_GPa": [54.4, 54.4], "shear_modulus_bounds_GPa": [38.7, 40.7], "universal_anisotropy_index": 0.25, "bulk_over_shear_modulus": 1.37, "young_moduli_along_x_y_z_GPa": [97.8, 96.4, 95.7], "linear_compressibilities_along_x_y_z_per_TPa": [5.72, 6.38, 6.28], "longitudinal_sound_speed_km_per_s": 6.26, "transverse_sound_speed_km_per_s": 3.81, "mean_sound_speed_km_per_s": 4.21, "debye_temperature_K": 440, "minimum_lattice_thermal_conductivity_W_per_m_K": 0.95}, "structure": {"cell": {"a": 6.993, "b": 11.929, "c": 7.545, "beta": 107.18}, "sites": [["Sr", "2a", 0, 0, 0], ["Ca", "4g", 0, 0.3262, 0], ["Ca", "4h", 0, 0.1645, 0.5], ["P", "4i", 0.2805, 0, 0.7425], ["P", "4i", 0.4486, 0, 0.3386], ["P", "8j", 0.2221, 0.3453, 0.7332]], "relaxed_in": "r²SCAN", "starting_structure": "a calculated one, made by putting other elements into a structure from the Materials Project or the Crystallography Open Database and relaxing it with the learned potential PET-OMat"}, "ground_state": {"method": "r²SCAN", "program": "dft", "energy_above_hull_meV_per_atom": 7, "magnetic_order": "none"}, "run_times": {"this_property": ["r²SCAN relaxation in a fixed cell for the elastic constants, 9 runs (13 atoms, 63 k-points): from 9 s (3 steps) to 23 s (5 steps) on 16 vCPUs (AMD EPYC), summing to 2.3 min."]}}